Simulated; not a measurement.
{"material": "amorphous Si₂₇Sb₈As₇Se₅₈", "nominal_atomic_percent": {"As": 7.0, "Sb": 8.0, "Se": 58.0, "Si": 27.0}, "how_its_cells_were_made": "A learned potential (a NEP) cooled 6 melts of about 100 atoms (starting temperature 1200 K) at 0.7 K/ps, under 0.3 GPa, and another, PET-MAD, annealed them. VASP, in r²SCAN+rVV10 without spin, then relaxed each glass's atoms and volume at 0 K. The melts were cooled under a load, which was chosen to bring six trial glasses near their measured densities. So fast a quench leaves more disorder than a real glass has, and the composition may really crystallise or unmix.", "cell": "Number 4 of 6. One cell's values scatter about the glass's.", "atoms_in_the_cell": {"As": 7, "Sb": 9, "Se": 58, "Si": 27}, "structure": {"method": "A learned potential's quench, last relaxed in r²SCAN+rVV10 by our DFT code.", "cubic_cell_side_angstrom": 14.562, "positions_angstrom": {"As": [[2.2, 10.55, 9.71], [11.2, 5.96, 9.49], [4.41, 7.73, 8.11], [4.39, 10.19, 8.69], [10.65, 8.31, 4.27], [0.98, 6.45, 4.37], [7.14, 6.1, 6.05]], "Sb": [[7.55, 4.0, 7.63], [5.83, 11.79, 2.88], [10.55, 11.71, 2.29], [10.74, 4.66, 11.83], [9.04, 13.3, 7.56], [7.15, 7.88, 8.02], [6.83, 14.56, 2.97], [3.29, 12.49, 0.34], [6.1, 11.08, 5.67]], "Se": [[13.55, 7.66, 3.73], [5.56, 2.25, 10.69], [7.6, 11.53, 8.78], [5.51, 7.8, 3.43], [1.03, 8.42, 9.52], [9.99, 6.12, 3.5], [11.39, 2.26, 14.56], [0.53, 0.83, 4.83], [10.86, 12.05, 13.27], [3.71, 3.42, 0.42], [3.12, 1.95, 7.46], [3.23, 9.86, 11.8], [14.05, 11.38, 11.34], [8.04, 9.04, 0.99], [10.98, 9.95, 9.51], [13.35, 10.23, 6.69], [9.93, 3.81, 6.59], [5.87, 6.33, 14.46], [11.3, 1.82, 3.79], [2.12, 0.28, 1.06], [5.04, 13.73, 9.23], [3.86, 4.74, 4.89], [1.89, 1.11, 10.56], [11.22, 13.95, 10.38], [2.93, 13.15, 12.38], [10.86, 12.33, 4.78], [6.89, 3.82, 2.68], [12.48, 8.3, 12.5], [12.62, 2.6, 10.02], [3.7, 11.19, 6.58], [4.24, 9.51, 0.26], [9.43, 13.95, 1.44], [14.49, 3.21, 2.38], [2.01, 6.65, 2.22], [5.89, 0.36, 0.49], [7.8, 9.56, 11.81], [13.7, 4.24, 7.08], [12.17, 0.68, 7.04], [1.92, 6.71, 13.08], [10.8, 7.55, 6.56], [8.5, 9.41, 4.72], [6.4, 2.22, 6.11], [13.2, 14.15, 1.89], [9.11, 6.2, 13.18], [4.33, 1.22, 3.68], [0.23, 3.24, 13.29], [4.25, 6.6, 10.24], [12.69, 5.75, 0.6], [1.89, 8.44, 5.48], [7.67, 6.26, 9.99], [7.67, 13.97, 12.14], [7.06, 13.5, 5.91], [0.75, 5.13, 10.1], [8.49, 0.96, 8.87], [13.93, 14.42, 12.96], [0.8, 13.45, 7.86], [14.47, 11.29, 3.56], [0.93, 11.38, 0.18]], "Si": [[6.75, 0.33, 10.21], [3.92, 1.16, 9.49], [5.82, 8.3, 1.17], [13.62, 2.15, 8.02], [2.52, 7.8, 11.13], [12.69, 6.06, 12.88], [13.89, 13.99, 6.21], [13.1, 11.99, 5.23], [9.48, 5.86, 5.72], [9.05, 10.85, 10.41], [5.45, 3.19, 4.33], [13.5, 1.37, 3.3], [8.17, 10.53, 2.72], [5.2, 4.83, 1.44], [9.58, 12.81, 11.53], [1.18, 1.11, 8.38], [12.54, 12.95, 11.97], [11.09, 8.0, 10.71], [0.27, 5.33, 12.32], [0.76, 12.58, 12.84], [4.07, 6.07, 3.01], [14.5, 9.39, 4.88], [8.89, 7.59, 11.4], [11.26, 0.78, 1.75], [13.23, 4.7, 9.29], [13.3, 3.56, 0.45], [4.05, 1.37, 1.34]]}}, "density": {"method": "The volume that VASP's r²SCAN+rVV10 gave after the learned potential's quench.", "known_error": "It was about 4% under the measured density in 32 chalcogenide glasses and films.", "g_per_cm3": 3.74}, "thermal_conductivity": {"method": "Calculated by the harmonic theory of Allen and Feldman, in r²SCAN+rVV10 without spin, by our plane-wave PAW DFT code. That relaxed the cell's atoms again at its volume, to 0.003 eV/Å, and found its force constants by perturbation theory, at 300 eV and Γ. They were interpolated to 4×4×4 wavevectors, with the long-ranged forces of the Born charges. A mode's diffusivity sums its couplings to the others by the heat flux, and we gave that sum's delta function a Gaussian's standard deviation of 0.47 meV, which is four spacings of the lower half of the modes. The modes have Bose–Einstein statistics, and the structure is frozen at every temperature. Anharmonicity, the long free paths of sound waves, any electrons' heat and a film's interfaces are left out.", "known_error": "It usually reads low, and it failed its check on changes. For about 35 chalcogenide glasses and films at room temperature, it gave a median of about 0.75 of the measured value, and 0.6 to 1.15 for eight in ten. Most bulk selenides read about 0.7, as did Ge₂Sb₂Te₅, the best-measured film, while one laboratory's films and two Te-rich glasses mostly read high. It followed the changes among bulk Ge–Ga–Se glasses, but among like tellurides it did worse than assuming none. Other temperatures are unchecked, and many such glasses soften or crystallise below 600 K.", "at_300_k_w_per_m_k": 0.153, "along_x_y_and_z_at_300_k_w_per_m_k": [0.164, 0.173, 0.123], "by_temperature_w_per_m_k": {"100 K": 0.132, "150 K": 0.142, "200 K": 0.148, "250 K": 0.151, "300 K": 0.153, "400 K": 0.155, "500 K": 0.157, "600 K": 0.157}}, "dielectric_response": {"method": "Perturbation theory in r²SCAN+rVV10 by our DFT code, on one shifted k-point, with the ions' part from the harmonic modes at Γ. One soft mode can dominate that part in a cell.", "known_error": "These weren't checked against measurements, and defect levels in a quenched cell's gap can inflate them. In 99 chalcogenide cells the electronic constant was a median 6% above that of a method in VASP, and the static one 9%.", "electronic_dielectric_constant": 6.03, "static_dielectric_constant": 8.26, "mean_born_charges_e": {"As": 0.45, "Sb": 1.68, "Se": -1.28, "Si": 2.08}}, "run_times": ["r²SCAN+rVV10 relaxation, perturbation theory with a field and Allen–Feldman sums in our DFT code (101 atoms): 1,037 s on 16 vCPUs (AMD EPYC)."]}